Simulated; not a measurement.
{"formula": "Cs6Au2OCl2", "space_group": "C2/m", "property": "Bader charges", "method": {"name": "r²SCAN+rVV10, with Bader's analysis of the density", "program": "our DFT code", "known_error": "In our tests on over 100 crystals, our DFT code's and VASP's mean charges of an element differed by 0.01 e in the median, and by about 0.3 e at most, in perchlorates, where our DFT code's match a calculation with all the electrons."}, "notes": ["A Bader charge is not an oxidation state: in a salt it's usually smaller, and in an alloy it also counts how the atoms share the space.", "Our own script averages the atoms' charges, and gives any maximum of the density on a bond between two like atoms of a non-metal or metalloid to those atoms.", "The values leave out spin–orbit coupling.", "The remaining notes are on the crystal's structure and ground state.", "In our tests on compounds of Rh, Ir, Pd, Pt or Au with oxygen or a halogen, the gap in r²SCAN+rVV10 was typically 30 to 50% narrower than HSE06's, which may itself be too wide."], "values": {"mean_charges_e": {"Cs": 0.79, "Au": -0.8, "O": -1.44, "Cl": -0.85}, "mean_basin_volumes_Å3": {"Cs": 39.0, "Au": 50.5, "O": 20.1, "Cl": 38.1}}, "structure": {"cell": {"a": 8.492, "b": 13.739, "c": 8.532, "beta": 108.47}, "sites": [["Cs", "4i", 0.1982, 0, 0.2877], ["Cs", "8j", 0.2135, 0.1483, 0.71], ["Au", "4g", 0, 0.188, 0], ["O", "2c", 0, 0, 0.5], ["Cl", "4h", 0, 0.3402, 0.5]], "relaxed_in": "r²SCAN+rVV10", "starting_structure": "a calculated one from the Alexandria database"}, "ground_state": {"method": "r²SCAN+rVV10", "program": "our DFT code", "energy_above_hull_meV_per_atom": 87, "magnetic_order": "none"}, "notes_on_the_results": {"notes": ["The basins leave out 9% of the cell, where the density is under 0.001 electrons per bohr³."]}, "run_times": {"this_property": ["Our DFT code, r²SCAN+rVV10 single point with Bader charges (11 atoms, 84 k-points): 15 s on 16 vCPUs (Intel Xeon)."]}}